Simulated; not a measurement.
{"material": "amorphous Si₇₆H₂₄ at 2.041 g/cm³", "nominal_atomic_percent": {"H": 24.0, "Si": 76.0}, "how_its_cells_were_made": "Learned potentials (NEPs) cooled 6 melts of about 118 atoms (starting temperature 1900 to 2300 K) at 4.5 to 81 K/ps, at the stated density. Of several coolings of each, the amorphous one of lowest energy was annealed by the learned potential PET-MAD. The amorphous ones were 6 from NEP89. VASP, in r²SCAN+rVV10 without spin, then relaxed each glass's atoms at 0 K. Springs hindered gas molecules from forming while it was hot. The density is an input. So fast a quench leaves far more dangling bonds than a real film has, and the composition may really crystallise or unmix.", "cell": "Number 5 of 6. One cell's values scatter about the glass's.", "atoms_in_the_cell": {"H": 30, "Si": 93}, "structure": {"method": "A learned potential's quench, last relaxed in r²SCAN+rVV10 by our DFT code.", "cubic_cell_side_angstrom": 12.906, "positions_angstrom": {"H": [[5.02, 12.27, 2.69], [6.23, 10.75, 12.58], [2.1, 11.91, 6.45], [0.62, 7.33, 11.7], [0.8, 12.23, 8.12], [11.94, 10.13, 10.34], [0.61, 2.32, 10.3], [4.02, 1.05, 7.95], [2.43, 7.05, 10.19], [1.69, 5.29, 6.19], [1.57, 3.51, 11.92], [12.5, 9.57, 0.2], [4.11, 4.21, 7.3], [4.31, 8.01, 7.43], [4.62, 10.13, 6.45], [5.35, 6.39, 5.87], [3.51, 11.36, 8.79], [12.61, 1.35, 11.74], [1.05, 5.42, 10.09], [1.77, 6.63, 8.11], [2.26, 8.33, 7.08], [2.95, 11.08, 2.39], [8.95, 10.53, 10.91], [4.21, 3.23, 5.18], [2.43, 1.34, 10.42], [5.56, 2.98, 8.74], [11.54, 11.11, 12.1], [2.16, 9.55, 12.02], [1.75, 3.2, 7.52], [1.19, 12.34, 11.27]], "Si": [[12.51, 7.13, 1.63], [1.4, 1.12, 2.03], [9.16, 5.47, 2.96], [7.63, 10.07, 7.38], [3.14, 0.73, 0.54], [6.29, 11.52, 9.99], [3.03, 5.54, 0.84], [8.27, 11.79, 11.35], [9.74, 3.86, 6.22], [3.84, 7.34, 10.53], [4.02, 11.82, 1.66], [6.7, 5.82, 8.0], [1.12, 4.46, 0.08], [6.7, 3.04, 3.8], [8.11, 0.2, 2.38], [11.76, 9.28, 1.46], [4.62, 5.73, 12.07], [3.93, 11.46, 10.23], [2.1, 8.72, 5.65], [5.73, 6.83, 4.5], [10.09, 5.73, 9.85], [6.6, 9.22, 9.35], [10.3, 7.54, 6.99], [8.11, 6.83, 4.53], [9.9, 1.62, 2.92], [5.46, 8.52, 1.65], [7.98, 12.24, 4.62], [6.61, 12.17, 7.74], [5.84, 5.04, 2.99], [11.62, 7.16, 8.87], [3.99, 3.92, 2.15], [6.08, 2.19, 5.88], [12.74, 1.11, 5.46], [12.36, 2.61, 9.42], [0.66, 5.86, 8.71], [12.49, 12.58, 7.34], [12.01, 3.35, 5.8], [7.45, 9.96, 4.98], [3.55, 9.51, 11.46], [12.75, 4.35, 3.84], [10.11, 11.28, 4.68], [10.06, 4.06, 12.7], [10.48, 6.25, 12.07], [1.37, 8.33, 2.46], [3.86, 10.18, 5.14], [11.24, 1.17, 12.28], [7.53, 7.86, 11.09], [9.36, 2.05, 7.62], [7.83, 0.79, 6.49], [2.7, 7.11, 4.1], [7.49, 5.43, 1.34], [6.75, 1.95, 1.67], [4.74, 0.45, 6.78], [1.82, 5.1, 4.72], [11.06, 2.59, 1.18], [0.38, 3.81, 7.67], [2.52, 0.12, 11.26], [1.95, 1.16, 4.31], [11.06, 0.84, 8.7], [10.51, 3.56, 10.43], [9.45, 9.43, 1.32], [11.2, 12.03, 0.31], [9.59, 8.37, 12.05], [9.67, 0.61, 10.61], [12.83, 9.46, 5.21], [4.95, 10.24, 0.26], [8.65, 5.98, 6.63], [11.43, 0.11, 3.79], [9.36, 9.02, 3.75], [11.37, 6.09, 3.3], [11.18, 7.84, 4.83], [8.96, 3.41, 4.08], [4.73, 2.43, 0.5], [9.86, 9.64, 7.98], [8.55, 2.45, 9.77], [8.93, 11.63, 0.75], [7.78, 5.75, 10.06], [11.39, 10.72, 6.56], [0.27, 3.17, 1.85], [5.56, 9.07, 3.94], [5.15, 7.57, 8.58], [12.75, 6.29, 12.43], [5.54, 3.82, 7.51], [12.76, 12.29, 2.04], [6.4, 7.03, 0.08], [7.87, 3.45, 0.2], [3.38, 7.55, 1.9], [3.08, 3.23, 4.22], [6.98, 3.72, 10.99], [4.66, 3.5, 11.23], [0.25, 10.26, 3.05], [10.91, 9.08, 10.08], [3.11, 12.37, 5.45]]}}, "density": {"method": "It's an input.", "g_per_cm3": 2.04}, "pressure": {"method": "The static pressure at that density, in r²SCAN+rVV10 by our DFT code.", "known_error": "It was within 1.5 GPa of VASP's in 19 films. It depends on the quench, and isn't a prediction of a deposited film's stress.", "gpa": 2.4}, "thermal_conductivity": {"method": "Calculated by the harmonic theory of Allen and Feldman, in r²SCAN+rVV10 without spin, by our plane-wave PAW DFT code. That relaxed the cell's atoms again at its volume, to 0.003 eV/Å, and found its force constants by perturbation theory, at 500 eV and the k-point (¼, ¼, ¼). They were interpolated to 4×4×4 wavevectors. The long-ranged forces of the Born charges are left out in this cell, where the filled and empty levels at that k-point, which may be a defect's, lie within 0.5 eV, and the levels there are smeared by 0.05 eV. A mode's diffusivity sums its couplings to the others by the heat flux, and we gave that sum's delta function a Gaussian's standard deviation of 1.1 meV, which is four spacings of the lower half of the modes. The modes have Bose–Einstein statistics, and the structure is frozen at every temperature. Anharmonicity, the long free paths of sound waves, any electrons' heat and a film's interfaces are left out.", "known_error": "It failed its check, and can read far too low. For 17 films of silicon nitride, silicon and carbon at room temperature, it gave a median 0.7 of the measured value, and 0.4 to 1.0 for eight in ten. It told them apart no better than one constant does. Hydrogenated silicon came out at a third of the measured value, and a bulk diamond-like carbon at under a tenth. Three carbon films read 0.8 to 1.5 at room temperature, and 0.4 to 0.9 at 100 K.", "at_300_k_w_per_m_k": 0.547, "along_x_y_and_z_at_300_k_w_per_m_k": [0.47, 0.602, 0.571], "by_temperature_w_per_m_k": {"100 K": 0.335, "150 K": 0.431, "200 K": 0.489, "250 K": 0.524, "300 K": 0.547, "400 K": 0.574, "500 K": 0.587, "600 K": 0.595}}, "run_times": ["r²SCAN+rVV10 relaxation, perturbation theory and Allen–Feldman sums in our DFT code (123 atoms): 1,910 s on 16 vCPUs (AMD EPYC)."]}